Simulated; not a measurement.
{"formula": "C18H22N2O6", "space_group": "C2", "property": "spin–orbit splittings at the band edges", "method": {"name": "r²SCAN with spin–orbit coupling", "program": "dft", "known_error": "In our tests on 11 semiconductors with no atom heavier than tellurium, r²SCAN's split-off energies were typically 5% under the measured ones (in Carrier and Wei, arXiv:cond-mat/0403409), while its gaps are usually too narrow, and its spin splittings have had only one test against measurement (Sakano et al., arXiv:1205.3005)."}, "notes": ["The bands, and so the gap, were made self-consistent with spin–orbit coupling, with no atom moved.", "Coordinates of k are in the reciprocal axes of the conventional cell."], "caution": "The crystal's structure or ground state is in some doubt; see the notes after the results.", "values": {"r²SCAN_gap_without_the_coupling_eV": 1.73, "r²SCAN_gap_with_the_coupling_eV": 1.73, "valence_top_at": "zone-boundary point k = (1, 0, −0.5)", "conduction_bottom_at": "Γ", "valence_spin_splitting_meV": 0, "valence_spin_splitting_coefficient_α_eV_Å": "under 0.05", "conduction_spin_splitting_meV": 0, "conduction_spin_splitting_coefficient_α_eV_Å": "under 0.05"}, "structure": {"cell": {"a": 11.305, "b": 6.998, "c": 11.735, "beta": 111.35}, "sites": [["C", "4c", 0.018, 0, 0.3329], ["C", "4c", 0.0455, 0.4958, 0.632], ["C", "4c", 0.0387, 0.9148, 0.2218], ["C", "4c", 0.0867, 0.4889, 0.4374], ["C", "4c", 0.1358, 0.4854, 0.5637], ["C", "4c", 0.1473, 0.9821, 0.4358], ["C", "4c", 0.1573, 0.327, 0.0035], ["C", "4c", 0.1758, 0.9704, 0.2407], ["C", "4c", 0.1856, 0.1654, 0.1873], ["H", "4c", 0.0081, 0.1504, 0.6832], ["H", "4c", 0.0279, 0.9676, 0.8653], ["H", "4c", 0.0311, 0.7593, 0.2219], ["H", "4c", 0.0568, 0.9259, 0.6467], ["H", "4c", 0.1049, 0.3018, 0.907], ["H", "4c", 0.1152, 0.4445, 0.0365], ["H", "4c", 0.1471, 0.4821, 0.3841], ["H", "4c", 0.156, 0.8522, 0.4903], ["H", "4c", 0.1694, 0.1041, 0.4984], ["H", "4c", 0.2199, 0.8668, 0.1995], ["H", "4c", 0.2439, 0.8606, 0.9806], ["O", "4c", 0.0872, 0.5077, 0.7454], ["O", "4c", 0.1508, 0.1524, 0.066], ["O", "4c", 0.216, 0.3123, 0.2448], ["N", "4c", 0.239, 0.9742, 0.3735]], "relaxed_in": "r²SCAN+rVV10", "starting_structure": "a measured one from the Crystallography Open Database"}, "ground_state": {"method": "r²SCAN+rVV10", "program": "dft", "energy_above_hull_meV_per_atom": 208, "magnetic_order": "none"}, "notes_on_the_results": {"notes": ["Without the coupling, neither edge is a threefold level that lies clear of the other bands, so no split-off energy is given.", "Spins at the valence edge: the band's two branches lie within 1 meV of each other. Near the zone-boundary point k = (1, 0, −0.5) they have no splitting that is linear in k, or one with a coefficient under 0.05 eV Å.", "Spins at the conduction edge: the band's two branches lie within 1 meV of each other. Near Γ they have no splitting that is linear in k, or one with a coefficient under 0.05 eV Å.", "The remaining notes are on the crystal's structure and ground state.", "In our tests on crystals of molecules, so narrow a gap in r²SCAN+rVV10 was typically 25 to 40% narrower than HSE06's, which may itself be too narrow."]}, "run_times": {"this_property": ["r²SCAN single point (48 atoms, 24 k-points): 36 s on 4 vCPUs (Intel Xeon).", "r²SCAN single point (48 atoms, 96 k-points): 23 s on 16 vCPUs (Intel Xeon).", "r²SCAN single point with band energies, 3 runs (48 atoms, 24 k-points): from 14 s (bands at 15 k-points) to 53 s (bands at 79 k-points) on 16 vCPUs (Intel Xeon), summing to 89 s.", "r²SCAN+SOC single point with band energies (48 atoms, 24 k-points, with a search for the band edges over many further k-points): 2.2 min on 16 vCPUs (Intel Xeon).", "Together these used 68 vCPU-minutes."]}}